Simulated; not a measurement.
{"formula": "Na3LiAt4", "space_group": "Cmmm", "property": "spin–orbit splittings at the band edges", "method": {"name": "r²SCAN with spin–orbit coupling", "program": "dft", "known_error": "In our tests on 11 semiconductors with no atom heavier than tellurium, r²SCAN's split-off energies were typically 5% under the measured ones (in Carrier and Wei, arXiv:cond-mat/0403409), while its gaps are usually too narrow, and its spin splittings have had only one test against measurement (Sakano et al., arXiv:1205.3005)."}, "notes": ["The bands, and so the gap, were made self-consistent with spin–orbit coupling, with no atom moved.", "The crystal has an inversion, which with time reversal keeps every level twofold, so no band's spins are split.", "The remaining notes are on the crystal's structure and ground state.", "Nearly all the compounds of At from which the hull is built are copies of like elements' compounds, so a missing competing phase is likelier than usual.", "Spin–orbit coupling, left out unless a result names it, is strong in At. In our r²SCAN tests it raised four astatides' formation energies by 0.2 eV per At atom, lowered KAtF₄'s by as much, and narrowed the astatides' gaps by up to 0.9 eV.", "The gap in r²SCAN+rVV10 is typically 20 to 30% too narrow, by our tests.", "With spin–orbit coupling a gap in r²SCAN+rVV10 is usually too narrow, so it needn't be nearer the real one than the gap without."], "caution": "Some of these results are doubtful; see the notes after them.", "structure": {"cell": {"a": 9.193, "b": 12.975, "c": 4.58}, "sites": [["Na", "2a", 0, 0, 0], ["Na", "4f", 0.25, 0.25, 0.5], ["Li", "2b", 0.5, 0, 0], ["At", "4h", 0.2612, 0, 0.5], ["At", "4i", 0, 0.256, 0]], "relaxed_in": "r²SCAN+rVV10", "starting_structure": "a guess, made by putting other elements into another crystal's structure, with its cell estimated from like compounds, by learned potentials and a fit to DFT's volumes"}, "values": {"r²SCAN_gap_without_the_coupling_eV": 3.3, "r²SCAN_gap_with_the_coupling_eV": 2.4, "valence_top_at": "Γ", "conduction_bottom_at": "Γ", "valence_spin_splitting_meV": 0, "valence_spin_splitting_coefficient_α_eV_Å": 0, "conduction_spin_splitting_meV": 0, "conduction_spin_splitting_coefficient_α_eV_Å": 0}, "ground_state": {"method": "r²SCAN+rVV10", "program": "dft", "energy_above_hull_meV_per_atom": 7, "magnetic_order": "none"}, "notes_on_the_results": {"notes": ["Without the coupling, the valence edge at Γ has three levels within 12 meV. With it, the second pair of levels there lies 7.8 meV lower than the first, and the third 365 meV lower. The closest fit to one threefold level has a split-off energy of 361 meV. That doesn't count as a value, since without the coupling another level lies only 296 meV beyond them, and may be among those pairs.", "Without the coupling, the conduction edge isn't a threefold level that lies clear of the other bands, so it gets no split-off energy."]}, "run_times": {"this_property": ["r²SCAN single point, 2 runs (8 atoms): 11 s (32 k-points) and 25 s (128 k-points) on 4 vCPUs (Intel Xeon).", "r²SCAN single point with band energies, 2 runs (8 atoms, 32 k-points): 11 s (bands at 5 k-points) and 33 s (bands at 63 k-points) on 4 vCPUs (Intel Xeon).", "r²SCAN+SOC single point with band energies (8 atoms, 32 k-points, with a search for the band edges over many further k-points): 2.8 min on 16 vCPUs (Intel Xeon).", "Together these used 49 vCPU-minutes."]}}